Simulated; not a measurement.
{"formula": "Nd3DyS6", "space_group": "R-3", "property": "relaxed structure and formation energy", "method": {"name": "r²SCAN+rVV10", "program": "our DFT code"}, "notes": ["A learned potential took the relaxation's first steps, and DFT finished it. No distortion of lower symmetry was looked for, except any that an order of spins or orbitals brings, so the crystal may be unstable against one.", "The hull is built from a list of measured and predicted phases of these elements, in the same method. Most of those were relaxed by a learned potential and then loosely by DFT, which in a few left the potential's cell as it was.", "A label such as Dy1 counts that element's sites, in the structure's order.", "The formation energy is relative to double hcp Nd, hcp Dy (taken without spin, though weak 5d moments would lower that metal by about 20 meV per atom in r²SCAN with 4f frozen) and orthorhombic S₈.", "Our list of phases has no other structure of this formula, so none was compared.", "Nd and Dy are calculated as trivalent, with their 4f electrons held in the core, so those moments and levels are left out. Their PAW files are pslibrary's, regenerated with an added f projector that was set by agreement with VASP.", "Holding 4f in the core leaves false steps in formation energy from one lanthanide to the next. The energy above the hull mostly cancels these steps. A frozen 4f shell overstates the lanthanides' contraction. In our r²SCAN tests against measured cells, insulators' volumes were typically 2% too large with Pr or Nd and 1 to 2% too small with Dy to Tm, against 0.5% too large with Y, La or Lu.", "The gap in r²SCAN+rVV10 is usually too narrow, but the 4f levels that are left out, above all Pr's and Tb's, can really lie inside a wide gap, and make the real one narrower still."], "values": {"formation_energy_eV_per_atom": -2.364, "energy_above_hull_meV_per_atom": 67, "band_gap_eV": 2.94, "gap_is_direct": false, "least_direct_gap_eV": 2.97, "density_g_per_cm3": 4.75, "volume_Å3_per_atom": 27.55, "magnetic_order_without_4f_moments": "none", "dimensions_of_bonding": 3, "is_polar": false, "nearest_neighbours_Å": {"Dy–S": 2.68, "Nd–S": 2.79}, "neighbours": {"Nd": "6 S at 2.79 to 2.90 Å", "Dy1": "6 S at 2.68 Å [DyS₆ octahedron, angles 85 to 95°]", "Dy2": "6 S at 2.72 Å [DyS₆ octahedron, angles 84 to 96°]", "S1": "1 Dy at 2.72 Å and 3 Nd (1 at 2.79, 1 at 2.86 and 1 at 2.90 Å)", "S2": "1 Dy at 2.68 Å and 3 Nd (2 at 2.81 and 1 at 2.88 Å)"}, "lowest_mixture_of_other_formulas": [{"formula": "Nd2S3", "space_group": "Pnma", "share_of_atoms": 0.5, "formation_energy_eV_per_atom": -2.419, "structure_is_from": "the Materials Project"}, {"formula": "NdDyS3", "space_group": "Pnma", "share_of_atoms": 0.5, "formation_energy_eV_per_atom": -2.443, "structure_is_by_analogy": true}], "energy_above_that_mixture_meV_per_atom": 67}, "structure": {"cell": {"a": 11.75, "c": 13.825}, "sites": [["Nd", "18f", 0.0487, 0.2701, 0.2021], ["Dy", "3a", 0, 0, 0], ["Dy", "3b", 0, 0, 0.5], ["S", "18f", 0.0214, 0.209, 0.3991], ["S", "18f", 0.0313, 0.1918, 0.8788]], "relaxed_in": "r²SCAN+rVV10", "before_relaxation": {"source": "a calculated one from the Alexandria database", "space_group": "R-3", "cell": {"a": 11.809, "c": 13.928}, "sites": [["Nd", "18f", 0.0484, 0.27, 0.2027], ["Dy", "3a", 0, 0, 0], ["Dy", "3b", 0, 0, 0.5], ["S", "18f", 0.0226, 0.2106, 0.4], ["S", "18f", 0.031, 0.1911, 0.8778]]}}, "notes_on_the_results": {"notes": ["Through its 6 S, Nd shares edges with 4 Nd and 2 Dy, and corners with 4 Nd (Nd–S–Nd 125 to 126°) and 2 Dy. Through its 6 S, each Dy shares edges with 6 Nd, and corners with 6 Nd.", "No moments survive from a start with parallel spins.", "The band gap is indirect, from Γ to a point near k = (0.44, −0.3, 0.08). At their nearest, the two edges' k-points lie 0.24 Å⁻¹ apart. The least direct gap lies at Γ. Here k is in the reciprocal axes of the conventional cell."], "on_the_method": {"known_error": "On compounds with a large volume per atom in our tests, it missed measured formation enthalpies by 0.06 eV per atom and volumes by 1.7% on average. Its competing phases and elements may have used any of our builds. Put on one zero, their energies agreed within 0.13 meV per atom in nine of ten, but about one magnetic run in fifty ended in another state."}}, "run_times": {"relaxation_and_ground_state": ["The learned potential PET-OMat, first guess at the structure, which DFT may not use (20 atoms): 9 s on 4 vCPUs (Intel Xeon).", "Our DFT code, r²SCAN+rVV10 single point, 2 runs (20 atoms): 5 s (3×3×3 k-mesh, spin-polarised) and 6 s (81 k-points) on 16 vCPUs (AMD EPYC).", "Our DFT code, r²SCAN+rVV10 relaxation (20 atoms, 3×3×3 k-mesh, 5 steps): 8 s on 16 vCPUs (AMD EPYC).", "Our DFT code, r²SCAN+rVV10 single point with band energies, 3 runs (20 atoms, 3×3×3 k-mesh): from 6 s (bands at 19 k-points) to 9 s (bands at 35 k-points) on 16 vCPUs (AMD EPYC), summing to 22 s.", "Together these used 12 vCPU-minutes."]}}